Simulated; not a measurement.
{"formula": "YZr2Rh", "space_group": "P4mm", "property": "magnetic ground state among collinear orders", "method": {"name": "r²SCAN", "program": "dft", "known_error": "On metals with no moment on V to Ni or in an f shell in our tests, it told rightly whether a magnet has a net moment or is an antiferromagnet in 4 of 7, gave moments to 7 of 18 that have no magnetic order, and made weak magnets' moments several times too large. Its competing phases and elements may have used any of our builds. Put on one zero, their energies agreed within 0.13 meV per atom in nine of ten, but about one magnetic run in fifty ended in another state."}, "notes": ["The moments are spins alone, and a site's is that within a sphere whose radius is about 0.4 of its atom's shortest bond.", "A label such as Zr1 counts that element's sites, in the structure's order.", "The polarisation is averaged over about 0.1 eV."], "caution": "Some of these results are doubtful; see the notes after them.", "values": {"magnetic_order": "ferromagnetic", "kind_of_order_is_decided_in_this_method": false, "net_moment_μB_per_formula_unit": 0.75, "magnetisation_T": 0.099, "site_moments_μB": {"Y": 0.17, "Zr1": -0.03, "Zr2": 0.25}, "spin_polarisation_at_fermi_level_percent": 14, "list_of_orders": [{"order": "parallel spins", "energy_meV_per_magnetic_atom": 0}, {"order": "spins opposed in none of the Zr2–Zr2 pairs at 3.37 Å and all of the Y–Zr2 pairs at 5.86 Å (0.1 μB on Y)", "energy_meV_per_magnetic_atom": 2.8}, {"order": "spins opposed in all of the Zr2–Zr2 pairs at 3.37 Å (no moment on Y)", "energy_meV_per_magnetic_atom": 9.1}]}, "structure": {"cell": {"a": 3.365, "c": 7.848}, "sites": [["Y", "1a", 0, 0, 0], ["Zr", "1a", 0, 0, 0.4218], ["Zr", "1b", 0.5, 0.5, 0.6833], ["Rh", "1b", 0.5, 0.5, 0.2333]], "relaxed_in": "r²SCAN", "starting_structure": "a calculated one from the Alexandria database"}, "ground_state": {"method": "r²SCAN", "program": "dft", "energy_above_hull_meV_per_atom": 122}, "notes_on_the_results": {"notes": ["By their coarse meshes of k-points, the list's energies can be several meV off.", "The magnetic order is undecided, since the lowest states are too close to rank with confidence. One of them has opposed spins and no net moment, and the values are for another. DFT often gives a metal weak moments that the real one lacks, so this one's may not be real.", "This is the lowest state found from seven collinear starts. The list's distances and energies, per magnetic atom, are from rougher runs with fewer k-points, on the structure relaxed from parallel spins. With the two compared states relaxed and with the full k-points, the best other state lies 1.1 meV per magnetic atom higher. The list leaves out the state without moments, which lies at +12.4. The atoms that count as magnetic here are all of the Y and half of the Zr."]}}